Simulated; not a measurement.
{"formula": "Li4CrTaO6", "space_group": "C2", "property": "magnetic ordering temperature, exchange couplings and magnons", "method": {"name": "r²SCAN+U (U = 1 eV on Cr) fit to collinear orders' energies, with a classical Monte Carlo", "program": "The DFT code and UppASD 6.0.2", "known_error": "On oxides and fluorides with a U it was mostly too low, and came within a quarter of the measured ordering temperature for 7 of 9 in our first test but only 1 of 11 in a second, where it gave 0.1 to 2 times the measured one, and it was far too high for a ferromagnetic iodide."}, "notes": ["These values belong to the calculated collinear order, which may well not be the real one, and another order would have others.", "The couplings are from the energies of collinear orders, with the relaxed crystal held. 10 runs were made, in cells of up to 24 atoms. The k-meshes have 42 to 48 points.", "They are fitted to E = −Σ J e·e over pairs of unit vectors, so a positive J favours parallel spins. There are 5 couplings, out to 6.6 Å, which take in those of longer bonds. They have as many terms as there are energies, so nothing tests the fit.", "The magnons are from linear spin-wave theory without anisotropy.", "The Curie–Weiss temperature is much rougher than an ordering temperature, and can have the wrong sign where couplings compete.", "A coupling's neighbours are the number of such pairs that an atom of its first site has, on average.", "With the same couplings, quantum spins S would have mean-field and Curie–Weiss temperatures (S + 1)/S times as large as these classical ones.", "With a U the couplings and magnons may still be too strong. Classical spins order too low, which can hide that in the temperature.", "The values leave out spin–orbit coupling.", "The remaining notes are on the crystal's structure and ground state.", "In our tests on oxides, the gap in r²SCAN with a U missed measured ones by 0.5 eV on average, and was about as often too wide as too narrow.", "r²SCAN+U can choose the wrong magnetic order, or give one to a crystal that really has none."], "caution": "The crystal's structure or ground state is in some doubt; see the notes after the results.", "values": {"neel_temperature_K": 5.8, "mean_field_temperature_K": 7.7, "curie_weiss_temperature_K": 4.2, "model_keeps_the_order": true, "magnon_bandwidth_meV": 1.8, "fastest_magnon_speed_km_per_s": 0.35, "slowest_magnon_speed_km_per_s": 0.2, "mean_spins_with_what_they_induce_μB": {"Cr": 3.0}, "chief_couplings": [{"pair": "Cr–Cr", "distance_Å": 5.11, "neighbours": 6, "spins": "parallel", "J_meV": 0.26}, {"pair": "Cr–Cr", "distance_Å": 5.11, "neighbours": 2, "spins": "opposed", "J_meV": 0.0}, {"pair": "Cr–Cr", "distance_Å": 5.9, "neighbours": 2, "spins": "opposed", "J_meV": -0.16}, {"pair": "Cr–Cr", "distance_Å": 6.59, "neighbours": 4, "spins": "opposed", "J_meV": -0.03}]}, "structure": {"cell": {"a": 5.108, "b": 8.842, "c": 5.108, "beta": 109.46}, "sites": [["Li", "2a", 0, 0, 0], ["Li", "2a", 0, 0.3168, 0], ["Li", "2a", 0, 0.6754, 0], ["Li", "2b", 0, 0.1611, 0.5], ["Cr", "2b", 0, 0.8292, 0.5], ["Ta", "2b", 0, 0.4951, 0.5], ["O", "4c", 0.2249, 0.6612, 0.7339], ["O", "4c", 0.2465, 0.4861, 0.2709], ["O", "4c", 0.2481, 0.8386, 0.2691]], "relaxed_in": "r²SCAN+U (U = 1 eV on Cr)", "starting_structure": "a calculated one from the Open Quantum Materials Database"}, "ground_state": {"method": "r²SCAN+U", "program": "dft", "energy_above_hull_meV_per_atom": 11, "magnetic_order": "antiferromagnetic", "kind_of_order_is_decided_in_this_method": false}, "notes_on_the_results": {"notes": ["All of one atom's couplings add up to: Cr +1.99 meV. In such a sum each counts as positive where it favours this order. In the model, parallel spins lie 0.45 meV per spin above this order, with the structure held.", "In the model this order is stable against every small turn, so no spiral, canting or other order lies lower.", "The remaining notes are on the crystal's structure and ground state.", "The magnetic order is undecided, since the lowest states are too close to rank with confidence.", "The gap depends on the order: in r²SCAN+U and on the same k-points, another state, with a net moment of 3.0 μB per formula unit, has a gap that is 0.24 eV narrower."]}, "run_times": {"this_property": ["r²SCAN+U single point, 6 runs (24 atoms, spin-polarised): from 32 s (42 k-points) to 54 s (48 k-points) on 4 vCPUs (Intel Xeon), summing to 4.5 min.", "r²SCAN+U single point, 4 runs (24 atoms, 48 k-points, spin-polarised): 13 to 20 s each on 16 vCPUs (Intel Xeon), summing to 64 s.", "UppASD, classical Heisenberg Monte Carlo temperature scan with the model's ground state and spin waves (2 spins and 14 couplings per cell, supercells of some thousands of spins): 24 s on 16 vCPUs (AMD EPYC).", "Together these used 41 vCPU-minutes."]}}